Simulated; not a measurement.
{"formula": "Ni2CoSbO6", "space_group": "P1", "property": "refractive index and optical absorption", "method": {"name": "r²SCAN+U by independent particles, moved to HSE06's gap, without excitons, local fields, phonons or spin–orbit coupling", "program": "dft", "known_error": "We have no test on magnets, and in our tests on 54 other crystals with direct gaps over 1.2 eV, it missed the refractive index measured below the gap by 3% on average."}, "notes": ["In a magnet one shift for all transitions is crude, and those within an ion's own shell, which colour many such crystals, are missing. If p, d or f levels of Sb form a band edge, spin–orbit coupling mixes them, which can brighten a weak or forbidden transition, though not one that parity forbids.", "The onsets share the error of HSE06's gap. In our tests on 44 magnetic insulators of 3d metals, HSE06 missed the measured gap, mostly an edge of absorption, by 0.7 eV on average, and was usually too wide.", "The remaining notes are on the crystal's structure and ground state.", "In our tests on oxides, the gap in r²SCAN with a U missed measured ones by 0.5 eV on average, and was about as often too wide as too narrow.", "r²SCAN+U can choose the wrong magnetic order, or give one to a crystal that really has none."], "structure": {"cell": {"a": 5.073, "b": 5.128, "c": 5.429, "alpha": 90.69, "beta": 117.16, "gamma": 119.72}, "sites": [["Ni", "1a", 0, 0, 0], ["Ni", "1a", 0.0108, 0.5026, 0.5168], ["Co", "1a", 0.5968, 0.7965, 0.3873], ["Sb", "1a", 0.6035, 0.2996, 0.9046], ["O", "1a", 0.1001, 0.4092, 0.1929], ["O", "1a", 0.1164, 0.1996, 0.7015], ["O", "1a", 0.5022, 0.9138, 0.6949], ["O", "1a", 0.5001, 0.0958, 0.1958], ["O", "1a", 0.7793, 0.699, 0.1957], ["O", "1a", 0.7861, 0.5869, 0.7043]], "relaxed_in": "r²SCAN+U (U = 2.4 eV on Ni and 2.3 eV on Co)", "starting_structure": "a calculated one from the Alexandria database"}, "values": {"refractive_index_at_long_wavelengths": 2.26, "electronic_permittivity": 5.11, "refractive_index_at_589_nm": 2.51, "refractive_index_at_589_nm_by_polarisation": {"at 45° from b": 2.35, "at 51° from b": 2.42, "at 31° from a": 2.75}, "birefringence_at_long_wavelengths": 0.2, "birefringence_at_589_nm": 0.395, "abbe_number": null, "onset_of_direct_absorption_at_1_per_μm_eV": 2.37, "onset_above_band_gap_eV": 0.08, "onset_of_direct_absorption_at_10_per_μm_eV": 2.48, "direct_absorption_at_589_nm_per_μm": 0, "efficiency_of_an_ideal_solar_cell_0.5_μm_thick_by_direct_absorption_percent": 14.5}, "ground_state": {"method": "r²SCAN+U", "program": "dft", "energy_above_hull_meV_per_atom": 65, "magnetic_order": "antiferromagnetic", "kind_of_order_is_decided_in_this_method": false}, "notes_on_the_results": {"notes": ["Every transition is moved up by 1.12 eV, which makes the least direct gap 2.37 eV, as in HSE06. The band gap in HSE06 is 2.30 eV, and without phonons nothing is absorbed between the two.", "The transition across r²SCAN+U's least direct gap is weak: its Kane energy 2|p|²/m is 0.04 eV, as a mean over polarisations. No transition at that point up to 3.0 eV higher has a mean Kane energy of 1 eV.", "The polarisations' onsets lie close together: their spread, from where one reaches 1 per μm to where all do, is 0.01 eV.", "Up to 9 eV, the mean ε₂, smoothed by 0.1 eV, has peaks of 2.9 at 2.7 eV, 2.8 at 3.2 eV and 4.0 at 6.2 eV.", "The mean index rises by 0.2852 from 656 to 486 nm, for an Abbe number of 5.3, which doesn't count, since the crystal absorbs at or near those wavelengths.", "Sunlight (AM1.5G) offers 9.0 mA/cm² above the band gap of 2.30 eV, of which a film 500 nm thick on a mirror, with no reflection at its front, absorbs 7.9 by direct transitions. With only the radiative loss of a perfect absorber with that gap, a film's efficiency would be 14.5%."]}, "run_times": {"this_property": ["HSE06 single point with band energies (20 atoms, 32 k-points, bands at 4 k-points, spin-polarised): 2.0 min on 16 vCPUs (AMD EPYC).", "r²SCAN+U single point with independent-particle optics (20 atoms, 192 k-points, 96-point k-mesh for the optics, 184 bands, k·p interpolation between the k-points, spin-polarised): 2.3 min on 16 vCPUs (AMD EPYC).", "r²SCAN+U single point with independent-particle optics (20 atoms, 192 k-points, 1 k-point for the optics, 55 empty bands, spin-polarised): 4.5 min on 16 vCPUs (AMD EPYC).", "Together these used 2.3 vCPU-hours."]}}